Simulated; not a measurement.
{"formula": "Cu2CdSnTe4", "space_group": "I-42m", "property": "shifts of the vibrations at Γ with pressure", "method": {"name": "harmonic modes at Γ, from force constants by displacements in r²SCAN+rVV10, in cells with 1% less and more volume, with the shape and atoms relaxed", "program": "The DFT code, with our own scripts for the modes and their slopes", "known_error": "In our tests on 14 insulators without moments, half of 62 measured slopes, all under 10 cm⁻¹ per GPa, were met within 0.4, and nine in ten within 1.1."}, "notes": ["A Grüneisen parameter is −d ln ν/d ln V, and a slope is that times the frequency over the bulk modulus, both at zero pressure and 0 K.", "Under 50 cm⁻¹ neither a Grüneisen parameter nor a slope counts as a value, since a small error in the forces can change them much.", "In our tests, two codes' Grüneisen parameters differed by up to 0.15 for lines above 170 cm⁻¹, and mostly by up to 0.4 for those from 90 to 150, and none under 90 was compared. For a line near 90 cm⁻¹ that pressure softens fast, they were −5.9 and −4.4.", "Polar modes are taken at their transverse frequencies.", "The values leave out spin–orbit coupling.", "The remaining notes are on the crystal's structure and ground state.", "r²SCAN+rVV10 puts Cu's and Ag's filled d levels too high, so such a compound's gap is typically 0.6 to 1.1 eV too narrow, and can close.", "With spin–orbit coupling a gap in r²SCAN+rVV10 is usually too narrow, so it needn't be nearer the real one than the gap without."], "structure": {"cell": {"a": 6.218, "c": 12.299}, "sites": [["Cu", "4d", 0, 0.5, 0.25], ["Cd", "2a", 0, 0, 0], ["Sn", "2b", 0, 0, 0.5], ["Te", "8i", 0.2479, 0.2479, 0.358]], "relaxed_in": "r²SCAN+rVV10", "starting_structure": "a calculated one from the Materials Project"}, "values": {"highest_mode_slope_cm-1_per_GPa": 5.3, "highest_mode_gruneisen_parameter": 1.43, "least_gruneisen_parameter_of_modes_from_50_cm-1": -0.6, "modes": [{"frequency_cm-1": 42, "symmetry": "E", "allowed_in": "Raman and infrared", "gruneisen_parameter": null, "slope_cm-1_per_GPa": null, "kinetic_energy_and_motion": "Te 49%, Cd 24%, Cu 22%"}, {"frequency_cm-1": 60, "symmetry": "B2", "allowed_in": "Raman and infrared", "gruneisen_parameter": 0.0, "slope_cm-1_per_GPa": 0.0, "kinetic_energy_and_motion": "Cd 39%, Te 38%, Sn 23%"}, {"frequency_cm-1": 61, "symmetry": "B1", "allowed_in": "Raman", "gruneisen_parameter": -0.5, "slope_cm-1_per_GPa": -0.6, "kinetic_energy_and_motion": "Cu 60%, Te 40%"}, {"frequency_cm-1": 65, "symmetry": "E", "allowed_in": "Raman and infrared", "gruneisen_parameter": -0.6, "slope_cm-1_per_GPa": -0.7, "kinetic_energy_and_motion": "Te 49%, Sn 24%"}, {"frequency_cm-1": 127, "symmetry": "A1", "allowed_in": "Raman", "gruneisen_parameter": 1.4, "slope_cm-1_per_GPa": 3.4, "kinetic_energy_and_motion": "Te 100%"}, {"frequency_cm-1": 130, "symmetry": "E", "allowed_in": "Raman and infrared", "gruneisen_parameter": 1.9, "slope_cm-1_per_GPa": 4.7, "kinetic_energy_and_motion": "Cd 42%, Cu 34%, Te 21%"}, {"frequency_cm-1": 132, "symmetry": "A2", "allowed_in": "neither Raman nor infrared", "gruneisen_parameter": 1.8, "slope_cm-1_per_GPa": 4.7, "kinetic_energy_and_motion": "Te 100%"}, {"frequency_cm-1": 136, "symmetry": "B2", "allowed_in": "Raman and infrared", "gruneisen_parameter": 2.0, "slope_cm-1_per_GPa": 5.2, "kinetic_energy_and_motion": "Cu 82%; stretches Cu–Te"}, {"frequency_cm-1": 139, "symmetry": "A1", "allowed_in": "Raman", "gruneisen_parameter": 1.6, "slope_cm-1_per_GPa": 4.2, "kinetic_energy_and_motion": "Te 100%"}, {"frequency_cm-1": 157, "symmetry": "E", "allowed_in": "Raman and infrared", "gruneisen_parameter": 2.4, "slope_cm-1_per_GPa": 7.2, "kinetic_energy_and_motion": "Cu 52%, Te 36%; stretches Cu–Te"}, {"frequency_cm-1": 162, "symmetry": "B2", "allowed_in": "Raman and infrared", "gruneisen_parameter": 1.8, "slope_cm-1_per_GPa": 5.6, "kinetic_energy_and_motion": "Te 53%, Cd 42%"}, {"frequency_cm-1": 163, "symmetry": "B1", "allowed_in": "Raman", "gruneisen_parameter": 2.5, "slope_cm-1_per_GPa": 7.9, "kinetic_energy_and_motion": "Te 60%, Cu 40%; stretches Cu–Te"}, {"frequency_cm-1": 170, "symmetry": "E", "allowed_in": "Raman and infrared", "gruneisen_parameter": 2.69, "slope_cm-1_per_GPa": 8.8, "kinetic_energy_and_motion": "Cu 61%, Te 39%; stretches Cu–Te"}, {"frequency_cm-1": 177, "symmetry": "E", "allowed_in": "Raman and infrared", "gruneisen_parameter": 1.53, "slope_cm-1_per_GPa": 5.2, "kinetic_energy_and_motion": "Sn 50%, Te 48%"}, {"frequency_cm-1": 191, "symmetry": "B2", "allowed_in": "Raman and infrared", "gruneisen_parameter": 1.43, "slope_cm-1_per_GPa": 5.3, "kinetic_energy_and_motion": "Sn 58%, Te 42%"}], "bulk_modulus_GPa": 52, "percent_change_of_axes_for_1_percent_of_volume": {"a": 0.34, "c": 0.32}}, "ground_state": {"method": "r²SCAN+rVV10", "program": "dft", "energy_above_hull_meV_per_atom": 12, "magnetic_order": "none"}, "notes_on_the_results": {"notes": ["A separate calculation of its harmonic spectrum, by frozen waves, found no imaginary mode at its own wavevectors."]}, "run_times": {"this_property": ["r²SCAN+rVV10 relaxation in a fixed cell, 5 runs (8 atoms, 144 k-points): from 9 s (1 step) to 12 s (3 steps) on 16 vCPUs, summing to 55 s.", "r²SCAN+rVV10 finite-difference Γ-point phonons with their ground state, 4 runs (8 atoms): from 73 s (144 k-points) to 5.0 min (800 k-points) on 16 vCPUs (AMD EPYC), summing to 15 min.", "Together these used 4.3 vCPU-hours."]}}